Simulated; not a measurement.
{"material": "ZrO2 with Sr on 6.25% of the cation sites and compensating vacancies on 3.12% of the O sites, as a (001) film at 0% biaxial strain", "series": ["ZrO2 with n Sr on cation sites and n anion vacancies, in a cell of 32 formula units, as a (001) film at 0% strain: the number n changes", "Fluorite oxides with 2 Sr on cation sites and 2 anion vacancies, in a cell of 32 formula units, as a (001) film at 0% strain: the host changes", "ZrO2 with 2 X on cation sites and 2 anion vacancies, in a cell of 32 formula units, as a (001) film at 0% strain: the element X changes", "ZrO2 with 2 Sr on cation sites and 2 anion vacancies, in a cell of 32 formula units, as a (001) film: the strain changes"], "method": "Plane-wave PAW DFT in our DFT code, with static nuclei, in a neutral periodic cell of 32 formula units, Zr30Sr2O62. Structures were searched with the learned potential PET-MAD, which also proposed the steps, and relaxed on r²SCAN+rVV10's forces at the k-point (¼, ¼, ¼). Values in r²SCAN, PBEsol and LDA are each relaxed again in that functional, on its own lattice, and HSE06's are single points on the r²SCAN+rVV10 structures. Energies, gaps and charges are taken on four k-points that include Γ, after a search for lower electronic states, which also tries spin in the main method, and in the others if the gap is narrow. A gap is between the last filled and the first empty level there, a defect's included. The smooth cutoff is centred at 570 eV, or 510 eV in HSE06. The film is a bulk cell with no surfaces, whose plane is held at this strain from the same composition's stress-free polar phase (positive is tensile). It can stretch and shear out of that plane. The polar phase's long axis is a, its polar and spacer layers alternate along b, and its polar axis is c. Space groups are those of the pure oxides. The starting state was tested for a plateau by relaxing its atoms further, towards 0.001 eV/Å, and then its cell if they moved, and any fall of over 0.5 meV per formula unit was kept. The reversed states and any minimum on a route weren't tested so. The cations are in one fixed quasi-random arrangement. Coordinations are Hoppe's effective ones, with their weighted bond lengths. The dopants' and vacancies' sites aren't searched again in the reversed state, so it can differ in energy. Uniform reversal is a climbing elastic band on which the rows of anions along c are held in step, as is the ions' net shift along a and b. The atoms are otherwise free. A barrier is its top over the starting state. That top wasn't tested for a second unstable direction, so a lower way may lie beside it. The polarisation is half the charge that a reversal moves along c, by Berry phases. Those phases, and the images' and the reversed state's energies, are at (¼, ¼, ¼). The steepest slope is the field along c at which the band's own path would run downhill throughout. Nothing is relaxed in a field, so it only estimates the intrinsic coercive field. Real films switch by nuclei and moving walls, at lower fields. The free path holds no atoms, and its barrier depends on the cell's size. It was searched with PET-MAD, on which its way between the saddles rests. The other methods have only the saddle that is highest in the main one.", "known_errors": ["The checks against measurements give mean differences, for r²SCAN+rVV10 unless another method is named. Our marks were set beforehand. A value's is in brackets, and changes between compositions or stresses have to be within 50% of their size, with 80% going the right way.", "The polarisation by the tetragonal route, against spontaneous ones inferred from Y-doped HfO2 films: 12% off on 3 values (mark 20%). This met our marks.", "That polarisation, against √3 times the remanent one of (111) HfO2 films with Ce, Y or Zr: 2.1 times as large on 5 values (mark 20%); the changes are 46% off; 2 of 2 go the right way. This missed our marks. A remanent value counts only the part of a film that is polar and switches.", "The steepest slope of a uniform reversal's energy against its polarisation, on the route where it's least, against the coercive fields along c of (111) HfO2 films with Ce, Y or Zr: 7.7 times as large on 5 values (mark 50%). This missed our marks. Films switch by nuclei and moving walls.", "Barriers have no measured values. Other dopants weren't checked, nor the effects of vacancies or strain.", "VASP's r²SCAN+rVV10 differs by 4% on 22 barriers (of 74 meV per formula unit on average).", "In undoped crystals, on 24 barriers (of 106 meV per formula unit on average), the differences from the RPA are 5% for r²SCAN+rVV10, 7% for r²SCAN, 5% for PBEsol, 9% for LDA and 12% for HSE06.", "The free path is searched twice, the second time harder, and the lower sound one is kept. ", "Our DFT code warns that the Berry phases' mesh is coarse, but 2×2×4 k-points changed 15 polarisations by 0.3% at most.", "Another quasi-random arrangement of the dopants changed 48 uniform barriers by 11% on average, and 37 meV per formula unit at most."], "starting_state": {"r²SCAN+rVV10": {"a_b_c_A": [5.293, 5.067, 5.134], "volume_per_cation_site_A3": 34.42, "by_element": {"Sr": {"coordination": 6.2, "bond_A": 2.455, "bader_charge_e": 1.6}, "Zr": {"coordination": 6.5, "bond_A": 2.139, "bader_charge_e": 2.68}, "O": {"coordination": 3.3, "bond_A": 2.142, "bader_charge_e": -1.35}}, "mean_anion_shifts_from_fluorite_A": {"tetragonal_along_a": 0.347, "polar_along_c": 0.275, "antipolar_along_c": 0.273}, "mean_stress_in_the_plane_GPa": 0.0}, "gap_eV": {"r²SCAN+rVV10": 3.94, "HSE06": 5.04}}, "uniform_reversal": {"by the tetragonal structure": {"motion": "The threefold oxygens go back through their fluorite sites, and the same layers end polar.", "no_band_to_a_reversed_state": "In r²SCAN+rVV10 the reversed state relaxed to a structure nearer to the tetragonal phase. It ended 0.32 Å rms from the pure tetragonal phase, with 2 atoms over 0.7 Å from its sites, and 18% of the way to the polar phase.", "r²SCAN+rVV10": {"tetragonal_minimum": "a distorted one, in which only 44% of the Hf and Zr that could have eight bonds keep them", "anions'_mean_travel_against_the_cations_A": 0.236, "effective_charge_of_an_anion_over_that_travel_e": -1.98, "images": {"charge_switched_uC_per_cm2": [0.0, 5.4, 11.7, 18.4, 24.8, 34.6, 42.3], "energy_meV_per_formula_unit": [0.0, 4.5, 10.5, 16.9, 18.8, 14.8, 9.7], "largest_force_left_eV_per_A": 0.04}}, "top": {"r²SCAN+rVV10": {"a_b_c_A": [5.293, 5.067, 5.134], "angles_deg": [90.6, 90.3, 90.0], "volume_per_cation_site_A3": 34.42, "by_element": {"Sr": {"coordination": 7.3, "bond_A": 2.491, "bader_charge_e": 1.6}, "Zr": {"coordination": 6.4, "bond_A": 2.136, "bader_charge_e": 2.68}, "O": {"coordination": 3.2, "bond_A": 2.142, "bader_charge_e": -1.35}}, "mean_anion_shifts_from_fluorite_A": {"tetragonal_along_a": 0.307, "polar_along_c": 0.133, "antipolar_along_c": 0.128}, "mean_stress_in_the_plane_GPa": 0.0}, "gap_eV": {"r²SCAN+rVV10": 4.24, "HSE06": 5.36}}}, "with the layers changing roles": {"motion": "The spacer layers turn polar as the polar ones turn into spacers. Halfway is the Pbcn structure, or the tetragonal one where the antipolar shift vanishes.", "no_band_to_a_reversed_state": "In r²SCAN+rVV10 the reversed state relaxed to a structure nearer to the tetragonal phase. It ended 0.32 Å rms from the pure tetragonal phase, with 2 atoms over 0.7 Å from its sites, and 18% of the way to the polar phase."}, "across the cation planes": {"motion": "The threefold oxygens go on through a plane of cations, by the Pbcm structure. That moves charge the opposite way to the other two routes.", "barrier_meV_per_formula_unit": {"r²SCAN+rVV10": 120.5, "r²SCAN": 129.7, "PBEsol": 122.9, "LDA": 122.6, "HSE06": 145.6}, "polarisation_uC_per_cm2": {"r²SCAN+rVV10": 62.2, "r²SCAN": 63.5, "PBEsol": 62.5, "LDA": 62.7}, "steepest_slope_as_a_field_there_and_back_MV_per_cm": {"r²SCAN+rVV10": [15.2, 15.3], "r²SCAN": [15.8, 15.8], "PBEsol": [15.6, 15.7], "LDA": [16.0, 16.0]}, "reversed_state's_energy_meV_per_formula_unit": {"r²SCAN+rVV10": 0.1, "r²SCAN": 0.1, "PBEsol": 0.0, "LDA": 0.0}, "r²SCAN+rVV10": {"anions'_mean_travel_against_the_cations_A": 0.691, "effective_charge_of_an_anion_over_that_travel_e": -2.0, "images": {"charge_switched_uC_per_cm2": [0.0, 7.2, 16.8, 28.9, 44.5, 62.2, 79.4, 94.8, 107.1, 117.0, 124.4], "energy_meV_per_formula_unit": [0.0, 6.2, 31.9, 70.2, 105.8, 120.6, 106.7, 72.3, 33.8, 6.7, 0.1], "largest_force_left_eV_per_A": 0.03}}, "top": {"r²SCAN+rVV10": {"a_b_c_A": [5.293, 5.067, 5.048], "angles_deg": [90.0, 89.8, 90.0], "volume_per_cation_site_A3": 33.84, "by_element": {"Sr": {"coordination": 6.3, "bond_A": 2.481, "bader_charge_e": 1.6}, "Zr": {"coordination": 6.1, "bond_A": 2.127, "bader_charge_e": 2.67}, "O": {"coordination": 3.0, "bond_A": 2.122, "bader_charge_e": -1.34}}, "mean_anion_shifts_from_fluorite_A": {"tetragonal_along_a": 0.339, "polar_along_c": 0.61, "antipolar_along_c": 0.61}, "mean_stress_in_the_plane_GPa": 0.5}, "gap_eV": {"r²SCAN+rVV10": 3.8, "HSE06": 4.85}}}}, "lowest_free_path_found": {"search": "PET-MAD relaxed 2 paths, towards 1 reversed state. The one that was kept, by its r²SCAN+rVV10 top, began as the route across the cation planes, taken by single rows of oxygen. It has 8 high summits in PET-MAD, of which r²SCAN+rVV10 refined 1.", "barrier_meV_per_formula_unit": {"r²SCAN+rVV10": 23.8, "r²SCAN": 29.2, "PBEsol": 26.0, "LDA": 24.5, "HSE06": 35.2}, "PET-MAD": {"deepest_well_on_the_way_under_both_polar_states_meV_per_formula_unit": 17}, "r²SCAN+rVV10": {"barrier_eV_per_cell": 0.76, "barrier_over_the_lowest_uniform_one": 0.2, "rows_of_oxygen_at_the_top": {"under a fifth of the way": 4, "on their way": 2, "over four fifths of the way": 2}}, "top": {"r²SCAN+rVV10": {"a_b_c_A": [5.293, 5.067, 5.109], "angles_deg": [90.3, 89.8, 90.0], "volume_per_cation_site_A3": 34.25, "by_element": {"Sr": {"coordination": 6.2, "bond_A": 2.472, "bader_charge_e": 1.6}, "Zr": {"coordination": 6.5, "bond_A": 2.143, "bader_charge_e": 2.68}, "O": {"coordination": 3.2, "bond_A": 2.144, "bader_charge_e": -1.35}}, "mean_anion_shifts_from_fluorite_A": {"tetragonal_along_a": 0.34, "polar_along_c": 0.494, "antipolar_along_c": 0.497}, "mean_stress_in_the_plane_GPa": 1.9}, "gap_eV": {"r²SCAN+rVV10": 4.07, "HSE06": 5.17}}}, "changes": {"from": "ZrO2 with Sr on 6.25% of the cation sites and compensating vacancies on 3.12% of the O sites, stress-free", "the barrier to uniform reversal across the cation planes, in meV per formula unit": {"r²SCAN+rVV10": 2.6, "r²SCAN": 2.8, "PBEsol": 2.7, "LDA": 2.9, "HSE06": 2.7, "methods_agree_on_the_sign": "yes"}, "the barrier on the lowest free path found, in meV per formula unit": {"r²SCAN+rVV10": 1.9, "r²SCAN": 2.0, "PBEsol": 1.6, "LDA": 1.6, "HSE06": 2.1, "methods_agree_on_the_sign": "too close to tell"}, "the polarisation that reverses across the cation planes, in μC/cm²": {"r²SCAN+rVV10": -0.1, "r²SCAN": 0.0, "PBEsol": 0.0, "LDA": 0.0, "methods_agree_on_the_sign": "too close to tell"}}, "r²SCAN+rVV10_structure_at_the_top_across_the_cation_planes": {"cell_A": [[10.587, 0.0, 0.0], [0.0, 10.133, 0.0], [0.041, -0.003, 10.095]], "fractional_positions": {"Sr": "0.9998 0.9911 0.9828; 0.2499 0.4912 0.2227", "Zr": "0.0159 0.0061 0.4794; 0.9822 0.2454 0.2403; 0.9821 0.2409 0.7256; 0.0145 0.5192 0.9715; 0.0211 0.5063 0.4714; 0.9954 0.7341 0.2339; 0.9854 0.7349 0.7123; 0.2353 0.0192 0.2340; 0.2288 0.0063 0.7342; 0.2544 0.2342 0.9717; 0.2645 0.2349 0.4934; 0.2340 0.5061 0.7262; 0.2677 0.7455 0.9655; 0.2677 0.7409 0.4801; 0.5119 0.0155 0.9771; 0.5210 0.0083 0.4756; 0.4952 0.2430 0.2301; 0.4890 0.2314 0.7206; 0.5088 0.5179 0.9883; 0.5124 0.5153 0.4727; 0.4843 0.7452 0.2324; 0.4828 0.7453 0.7292; 0.7410 0.0179 0.2172; 0.7375 0.0152 0.7329; 0.7654 0.2453 0.9733; 0.7670 0.2454 0.4765; 0.7380 0.5154 0.2285; 0.7289 0.5083 0.7299; 0.7547 0.7431 0.9756; 0.7608 0.7314 0.4850", "O": "0.1332 0.1701 0.1121; 0.1298 0.1569 0.3570; 0.1207 0.1417 0.6036; 0.1244 0.1564 0.8445; 0.0379 0.4296 0.2491; 0.1929 0.4174 0.4823; 0.0539 0.4254 0.7218; 0.1890 0.4232 0.9555; 0.1166 0.6699 0.0936; 0.1255 0.6564 0.3611; 0.1292 0.6416 0.6020; 0.1200 0.6571 0.8487; 0.0608 0.9232 0.2499; 0.1960 0.9254 0.4838; 0.0569 0.9174 0.7231; 0.2119 0.9296 0.9564; 0.3758 0.1051 0.1043; 0.3749 0.1111 0.3505; 0.3791 0.0956 0.6011; 0.3777 0.1136 0.8519; 0.4314 0.3358 0.4316; 0.3109 0.3228 0.7032; 0.4132 0.3459 0.0470; 0.3834 0.6307 0.0972; 0.3860 0.6174 0.3575; 0.3761 0.5981 0.6036; 0.3737 0.5948 0.8523; 0.3140 0.8413 0.2388; 0.4473 0.8289 0.4899; 0.3036 0.8209 0.7274; 0.4509 0.8320 0.9514; 0.6242 0.1555 0.1044; 0.6286 0.1489 0.3526; 0.6260 0.1489 0.5993; 0.6192 0.1536 0.8547; 0.5552 0.4355 0.2295; 0.6881 0.4261 0.4834; 0.5524 0.4166 0.7270; 0.6837 0.4255 0.9755; 0.6256 0.6555 0.1012; 0.6306 0.6536 0.3510; 0.6238 0.6490 0.6063; 0.6212 0.6489 0.8530; 0.5662 0.9255 0.2300; 0.6974 0.9166 0.4784; 0.5618 0.9260 0.7223; 0.6946 0.9356 0.9761; 0.8664 0.1308 0.1085; 0.8761 0.0947 0.3533; 0.8737 0.0981 0.6021; 0.8638 0.1175 0.8480; 0.7989 0.3319 0.2546; 0.9462 0.3209 0.4782; 0.8025 0.3290 0.7154; 0.9358 0.3413 0.9665; 0.8740 0.6049 0.1014; 0.8721 0.6137 0.3537; 0.8707 0.5957 0.6045; 0.8749 0.6111 0.8551; 0.8369 0.8459 0.1580; 0.9389 0.8228 0.5024; 0.8188 0.8360 0.7746"}}, "run_times": ["tighter r²SCAN+rVV10 relaxations of the phases in our DFT code, 6 runs (94 atoms): 46 to 79 s each on 8 vCPUs (AMD EPYC, AMD EPYC 9755).", "one route's r²SCAN+rVV10 relaxations and elastic bands in our DFT code, with starts and steps from PET-MAD, 3 runs (94 atoms): 441 to 932 s each on 8 vCPUs (AMD EPYC 9755).", "a search for paths with PET-MAD, and its r²SCAN+rVV10 saddles in our DFT code, 2 runs (94 atoms): 427 to 700 s each on 16 vCPUs (Intel Xeon 6975P-C).", "r²SCAN+rVV10 single points in our DFT code, with a search for lower electronic states and Bader charges (94 atoms): 1,792 s on 8 vCPUs (AMD EPYC 9755).", "the phases, bands and saddle relaxed again in r²SCAN, in our DFT code, with steps from PET-MAD (94 atoms): 729 s on 8 vCPUs (AMD EPYC 9755).", "tighter r²SCAN relaxations of the phases in our DFT code (94 atoms): 270 s on 8 vCPUs (AMD EPYC 9755).", "r²SCAN single points in our DFT code, with a search for lower electronic states (94 atoms): 574 s on 8 vCPUs (AMD EPYC 9755).", "the phases, bands and saddle relaxed again in PBEsol, in our DFT code, with steps from PET-MAD (94 atoms): 567 s on 8 vCPUs (AMD EPYC 9755).", "tighter PBEsol relaxations of the phases in our DFT code (94 atoms): 246 s on 8 vCPUs (AMD EPYC 9755).", "PBEsol single points in our DFT code, with a search for lower electronic states (94 atoms): 187 s on 8 vCPUs (AMD EPYC 9755).", "the phases, bands and saddle relaxed again in LDA, in our DFT code, with steps from PET-MAD (94 atoms): 879 s on 8 vCPUs (AMD EPYC 9755).", "tighter LDA relaxations of the phases in our DFT code (94 atoms): 215 s on 8 vCPUs (AMD EPYC 9755).", "LDA single points in our DFT code, with a search for lower electronic states (94 atoms): 123 s on 8 vCPUs (AMD EPYC 9755).", "HSE06 single points in our DFT code, with a search for lower electronic states (94 atoms): 52 s on one H100.", "r²SCAN+rVV10 single points in our DFT code, with a search for lower electronic states and Berry phases (94 atoms): 905 s on 8 vCPUs (AMD EPYC 9755).", "r²SCAN single points in our DFT code, with a search for lower electronic states and Berry phases (94 atoms): 540 s on 8 vCPUs (AMD EPYC 9755).", "PBEsol single points in our DFT code, with a search for lower electronic states and Berry phases (94 atoms): 139 s on 8 vCPUs (AMD EPYC 9755).", "LDA single points in our DFT code, with a search for lower electronic states and Berry phases (94 atoms): 133 s on 8 vCPUs (AMD EPYC 9755)."]}